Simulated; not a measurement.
{"formula": "BaYb2Sb2", "space_group": "P-3m1", "property": "plasma frequency and Fermi velocity", "method": {"name": "r²SCAN+rVV10", "program": "The DFT code and BoltzTraP2 26.3.1", "known_error": "In our tests on 28 metals, its plasma frequencies missed the measured ones by 13% in the median and were mostly too high, most of all in the magnets Fe and FeSn, at 1.7 and 2.6 times the measured."}, "notes": ["BoltzTraP2 interpolated the bands from 357 irreducible k-points. The sums over the Fermi surface are at 300 K, without spin–orbit coupling. The plasma frequency is Drude's, unscreened. All electrons are taken to have one mean free path λ, which isn't calculated. Correlations that make electrons heavier are left out.", "r²SCAN+rVV10 puts ytterbium's filled 4f states too high, so the real crystal may be a semiconductor, with no Fermi surface.", "The remaining notes are on the crystal's structure and ground state.", "r²SCAN binds trivalent Yb too weakly, by about 0.6 eV for each Yb atom beyond its usual error, and divalent YbCl₂ by 0.4, in our tests against measurement."], "caution": "The crystal's structure or ground state is in some doubt; see the notes after the results.", "values": {"plasma_frequency_eV": 0.85, "rms_fermi_velocity_1e5_m_per_s": 1.31, "resistivity_times_mean_free_path_1e-16_ohm_m2": 171, "lowest_plasma_frequency_eV": 0.7, "highest_plasma_frequency_eV": 0.92, "resistivity_times_mean_free_path_along_best_axis_1e-16_ohm_m2": 148, "resistivity_times_mean_free_path_along_worst_axis_1e-16_ohm_m2": 250}, "structure": {"cell": {"a": 5.102, "c": 8.35}, "sites": [["Ba", "1a", 0, 0, 0], ["Yb", "2d", "1/3", "2/3", 0.3676], ["Sb", "2d", "1/3", "2/3", 0.7471]], "relaxed_in": "r²SCAN+rVV10", "starting_structure": "a calculated one from the Open Quantum Materials Database"}, "ground_state": {"method": "r²SCAN+rVV10", "program": "dft", "energy_above_hull_meV_per_atom": 58, "magnetic_order": "none"}, "notes_on_the_results": {"notes": ["The plasma frequency is 0.92 eV in the ab plane and 0.70 along c, with a root mean square of 0.85. On their own k-mesh, these sums have 0.61 states per eV and atom at the Fermi level.", "The resistivity times λ is 148 × 10⁻¹⁶ Ω m² in the ab plane and 250 along c, with a harmonic mean of 171.", "The remaining notes are on the crystal's structure and ground state.", "r²SCAN puts ytterbium's filled 4f states too high, which often closes a gap. In that functional the crystal's electrons nearly fill whole bands, so the real one may well be a semiconductor.", "Spin–orbit coupling takes the ground state's density of states at the Fermi level from 0.90 to 15.93 per eV per atom. So large a change may come from a sharp peak, and is then unreliable."]}, "run_times": {"this_property": ["r²SCAN+rVV10 single point with band energies (5 atoms, 288 k-points, bands at 54 k-points): 17 s on 4 vCPUs (Intel Xeon).", "r²SCAN+rVV10 single point with band energies, 4 runs (5 atoms, 288 k-points): from 11 s (bands at 357 k-points) to 21 s (bands at 320 k-points) on 16 vCPUs (Intel Xeon), summing to 67 s.", "BoltzTraP2, band interpolation and Boltzmann transport, 3 runs (5 atoms, 15 bands): from 5 s (54 irreducible k-points) to 7 s (357 irreducible k-points) on 4 vCPUs (Intel Xeon), summing to 17 s.", "Together these used 20 vCPU-minutes."]}}